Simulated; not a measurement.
{"formula": "Y3Ru2Ga4", "space_group": "C2/m", "property": "optical response and colour of a metal", "method": {"name": "r²SCAN", "program": "dft", "known_error": "In our tests on 21 metals, its reflectance near 633 nm missed the measured one by 4 percentage points in the median, but by 19 to 28 in copper, TiN and AuAl₂, and in an earlier test by 38 in VN."}, "notes": ["The spectrum is that of independent particles, without local fields or spin–orbit coupling. The free electrons' damping isn't calculated, but taken as 0.1 eV. The transitions between bands are smeared by 0.1 eV, and their lifetimes, which would smooth peaks and dips, are left out.", "A reflectance is a flat surface's at normal incidence, and the colour is that of its mirror reflection in daylight. They and ε are means over polarisations. The film is free-standing and has that mean ε, and the sunlight is AM1.5G. The sphere is far smaller than the wavelength, and a value for a range is a mean over photon energy.", "The lowest plasmon is taken as the first energy at which ε₁ rises through zero with an ε₂ under 2, or under 5 if that zero is sharp. The strongest peak of energy loss can lie far higher. Over 8 eV ε₁ often grazes zero, so the plasmon can be many eV wide, and another zero could have counted. Its energy hasn't been tested against measurement."], "structure": {"cell": {"a": 10.498, "b": 4.32, "c": 8.334, "beta": 107.5}, "sites": [["Y", "2a", 0, 0, 0], ["Y", "4i", 0.3698, 0, 0.3086], ["Ru", "4i", 0.3165, 0, 0.6456], ["Ga", "4i", 0.0953, 0, 0.4074], ["Ga", "4i", 0.2811, 0, 0.928]], "relaxed_in": "r²SCAN", "starting_structure": "a calculated one from the Alexandria database"}, "values": {"unscreened_plasma_energy_of_free_electrons_eV": 2.55, "least_unscreened_plasma_energy_over_polarisations_eV": 2.08, "polarisation_of_plasmon_and_onset": "in the direction in which the crystal conducts best", "lowest_plasmon_eV": 14.56, "interband_onset_eV": null, "reflectance_percent": {"450 nm": 48, "550 nm": 50, "633 nm": 52, "650 nm": 52}, "permittivity_at_633_nm": {"ε1": -0.58, "ε2": 18}, "interband_ε2": {"0.5 eV": 70, "0.75 eV": 52, "1 eV": 41, "1.25 eV": 29, "1.5 eV": 22, "2 eV": 17, "3 eV": 11, "5 eV": 7.4}, "plasmonic_quality_−ε1/ε2_at_633_nm": 0.03, "colour_CIELAB": {"L*": 76, "a*": 0, "b*": 3, "C*": 3}, "sunlight_absorbed_by_an_opaque_piece_percent": 44, "daylight_through_a_10_nm_film_percent": 28, "width_of_hyperbolic_range_eV": 0.0, "absorption_of_a_small_sphere_in_water_um2_per_um3": {"400 to 700 nm": 18, "700 to 1350 nm": 5.8}, "mean_interband_ε2_from_800_to_2500_nm": 40}, "ground_state": {"method": "r²SCAN", "program": "dft", "energy_above_hull_meV_per_atom": 21, "magnetic_order": "none"}, "notes_on_the_results": {"notes": ["The free electrons' plasma energy is 2.55 eV (2.9 along b, 2.6 at 31° from c and 2.1 at 49° from a). The plasmon is given for light polarised in the direction in which the crystal conducts best. That polarisation's ε₁ first rises through zero at 0.30 eV, but with an ε₂ of 101 that is too damped to count as a plasmon. The lowest zero that is sharp, or has little loss, is the plasmon at 14.56 eV.", "For light polarised in the direction in which the crystal conducts best, the ε₂ of the transitions between bands is already over 1 at 0.3 eV, the lowest energy that is looked at, so no onset is given. A clear window, in which it stays under 1 just above the plasmon, is looked for only where the plasmon lies under 5 eV.", "At 633 nm, by axis, ε is −2.1 + 18i at 17° from c, −2.0 + 19i along b and 2.3 + 15i at 34° from a. Depending on the polarisation, the reflectance runs from 47 to 55%, a contrast of 8 points.", "The absorption of a small sphere of it in water has no strong, clear peak between 0.5 and 5 eV, but rises to 58 μm² per μm³ by 5 eV. The sphere's plasmon needs ε₁ near −3.5 and a small ε₂.", "From 0.3 eV, the lowest energy that is looked at, to 4.48 eV, ε₁ is negative for one polarisation and positive for another, and that is the widest of several such stretches. But to count as hyperbolic it has to be larger in size than ε₂ in both, and no such range is 0.05 eV wide. Within that stretch it comes nearest at 2.68 eV, where ε is −3.3 + 13i along b and 2.1 + 12i nearly perpendicular to the bc plane."]}, "run_times": {"this_property": ["r²SCAN single point with independent-particle optics (9 atoms, 384 k-points, 192-point k-mesh for the optics, 138 bands, k·p interpolation between the k-points): 46 s on 16 vCPUs (AMD EPYC)."]}}